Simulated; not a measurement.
{"formula": "LiZnPS4", "space_group": "I-4", "property": "orbital make-up of the electronic states", "method": {"name": "r²SCAN, with Löwdin's projections of the states", "program": "our DFT code", "known_error": "In our tests on 61 crystals, our DFT code and VASP agreed within 0.05 eV on a centre and 1 point on a share nine times in ten, but another choice of orbitals often changes a share by 10 to 60% of itself, and typically moves a centre by 0.1 eV, or by 0.3 for an early metal's d and 0.7 for a metal's p."}, "notes": ["Our DFT code projects the states on free atoms' orbitals, made orthogonal by Löwdin's method, and our own script averages over energy, so counts and shares are approximate.", "A shell's centre is the mean energy of the middle 80% of its filled states, over all its element's atoms, and its marks are the means around their 10% and 90% points. Its count includes its share of the bonds, so a formally empty shell has one too.", "In our tests against measurement (in arXiv:1505.05245 and arXiv:2007.11150), r²SCAN put the d states of Zn and Cd 1.6 to 3.2 eV too high.", "Energies are from the valence-band top, and states are counted down to −17 eV. A shell may have gaps between its marks, so its centre is a mean and needn't be a level. Weight in a distant band can pull a mark far out, and the centre too.", "The shares of the highest filled and the lowest empty state are means over any states that are degenerate with them. Those within 0.3 eV can differ, since a flatter band nearby can outweigh that state.", "The remaining notes are on the crystal's structure and ground state.", "The gap in r²SCAN is typically 20 to 30% too narrow, by our tests."], "caution": "Some of these results are doubtful; see the notes after them.", "values": {"filled_shells": {"Zn 3d": {"electrons_per_atom": 10.0, "centre_eV": -6.09, "lower_mark_eV": -6.4, "upper_mark_eV": -5.1}, "P 3p": {"electrons_per_atom": 2.8, "centre_eV": null, "lower_mark_eV": null, "upper_mark_eV": -3.9}, "S 3p": {"electrons_per_atom": 4.8, "centre_eV": -2.27, "lower_mark_eV": -5.9, "upper_mark_eV": -0.5}}, "shares_within_0.3_eV_of_the_valence_band_top_percent": {"S 3p": 96, "Zn 3d": 2, "the rest": 2}, "shares_within_0.3_eV_of_the_conduction_band_bottom_percent": {"S 3p": 51, "P 3p": 4, "Zn 3d": 1, "the rest": 45}, "shares_of_the_highest_filled_state_percent": {"S 3p": 96, "Zn 3d": 2, "the rest": 1}, "shares_of_the_lowest_empty_state_percent": {"S 3p": 54, "Zn 3d": 1, "the rest": 46}}, "structure": {"cell": {"a": 5.772, "c": 8.973}, "sites": [["Li", "2a", 0, 0, 0], ["Zn", "2b", 0, 0, 0.5], ["P", "2c", 0, 0.5, 0.25], ["S", "8g", 0.2095, 0.2764, 0.3659]], "relaxed_in": "r²SCAN", "starting_structure": "a measured one from the Crystallography Open Database"}, "ground_state": {"method": "r²SCAN", "program": "our DFT code", "energy_above_hull_meV_per_atom": 0, "magnetic_order": "none"}, "notes_on_the_results": {"notes": ["Part of P 3p lies far down, among the s bands, which pull its lower mark down to −12.9 eV, and can pull its centre too, which comes out at −7.54 eV, so neither is given as a value.", "The rest of the states lies in shells that aren't named, such as most elements' outer s, or in no orbital, as between the atoms. At the conduction-band bottom it is so large that the named shells are a poor description. Most metals' empty p shells aren't projected on, so their neighbours' counts and shares take in part of that weight."]}, "run_times": {"this_property": ["Our DFT code, r²SCAN single point with density of states (7 atoms, 6×6×6 k-mesh, 13×13×13 k-mesh for the density of states): 14 s on 16 vCPUs (AMD EPYC)."]}}